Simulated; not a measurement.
{"step": "Al(CH3CH(CH3)O)(C2H5)2* → Al(CH3CH(CH3)O)(C2H5)* + C2H5*", "face": "γ-TiAl(110)", "about": "Part of a network of reactions for the thermal atomic layer deposition of TiAl on itself. The slab was cut from the crystal at rev-vdW-DF2's lattice (a = 2.808, c = 4.064 Å), and is 8.4 Å thick, with its lowest 57% of atoms held and Al outermost. Its indices are those of the usual four-atom cell, whose a is √2 times that one. In rev-vdW-DF2 it had the lowest surface energy, by only 1 to 3%, of 8 endings of 5 low-index faces that aren't polar, each in its smallest cell, at chemical potentials midway between those of the film's equilibria with its two neighbouring solids. In rev-vdW-DF2's tests of this slab with Cl, CO and an adatom, a finer k-mesh than the energies' moved an energy of adsorption by up to 0.02 eV (1.3%), a wider cell (where the site was the same) by 0.02 eV (1.4%), and more held layers by 0.09 eV (6.0%), where the percentages are of those energies' mean size. The film is taken to be this form of the crystal, though it may grow in another, or be amorphous. The clean slab has no moment in rev-vdW-DF2, but r²SCAN+rVV10 has a magnetic state that is 5 meV an atom lower, which isn't used.", "method": "Plane-wave PAW DFT in our DFT code. rev-vdW-DF2 made the structures and vibrations, from starts that learned potentials proposed, and r²SCAN+rVV10, optB88-vdW and RPBE are single points on those structures. optB88-vdW is close kin to rev-vdW-DF2, so their agreement shows little, and RPBE has no dispersion, so it binds large fragments too weakly. A star marks what is adsorbed. Each fragment is alone in its cell on a clean face, where a film that grows is crowded and rough. Energies are electronic, with no zero-point energy unless they say so. The slab is Al48Ti36, with its lowest 48 atoms held, in a cell of 1.37 nm² by 27.5 Å, with a dipole correction. Its k-mesh is 2×2 shifted for structures and 3×3 for energies, which are extrapolated from a Gaussian smearing of 0.2 eV. Each energy had a search for lower electronic states. rev-vdW-DF2's also tested for a magnet, and the other methods have spin only where it found one. Wavenumbers are with the slab held still, so by the reduced mass the stretch of a bond to one of its atoms is too low, by up to about half where that atom is much the lighter. Reactants and products are each at their lowest found, and apart, from runs that aren't among those timed here. Free molecules and solids were relaxed in rev-vdW-DF2 too, in cells and meshes of their own, and each method has one cutoff for them and the slab. Atoms count as bonded within 1.22 times the sum of their covalent radii plus 0.1 Å, and hollows of different stacking aren't told apart.", "search": "The learned potential PET-MAD began 18 scans and 40 guesses with the bonds half made, and refined the lowest, which it also tried at 24 other places. Another learned potential climbed from 32 copies of the lowest tops. DFT tried 2 of the lowest paths, and a lower one may exist. Moves between sites and conformers are taken to be faster than the step. One calculator jumped between all these structures, which is the likely cause of any warning on its trajectory's energy.", "known_errors": ["Against 15 barriers of small molecules on Ru, Rh, Ir and NiAl, derived from measurements (three are those of functionals that match molecular beams, one of them RPBE), the mean absolute error was 0.41 eV (46% of the mean size) in rev-vdW-DF2, 0.50 (55%) in r²SCAN+rVV10, 0.35 (39%) in optB88-vdW and 0.16 (18%) in RPBE. On average rev-vdW-DF2 put the 7 from the gas 0.56 eV (77%) too low, the 5 splittings on the surface 0.29 eV (31%) too low and the 3 recombinations 0.28 eV (22%) too high. In rev-vdW-DF2, 29 differences between them of over 0.2 eV (0.87 on average) were 58% off, and 86% had the right sign. So rev-vdW-DF2 missed our pass mark (0.2 eV and 25%, with differences under 50% off and 85% right in sign). RPBE met it. Trends between faces are barely tested. No measured case had a halogen, a precursor or a large ligand, or was on Mo or a silicide.", "In all 26 whole reactions that were checked against tabulated enthalpies (of metal halides, carbonyls and RuO₄), all four methods put the way from the gaseous precursor to the film too far uphill, by a mean 1.6 to 1.9 eV a molecule (47% to 57% of the mean size). Their spread doesn't show this error, and how it's shared among the steps is unknown.", "A random 162 steps were searched again on PET-MAD alone, about three times as hard and from another seed. In rev-vdW-DF2 its top was over 0.1 eV lower (about 14% of a typical barrier) in 24, and that much higher in 11. Only 10 of the lower ones were converged saddles that lead to the products, and those were at most 0.5 eV lower.", "As a test of the program alone, VASP made r²SCAN+rVV10 single points on the same structures for 1099 steps of smaller fragments without spin. Its barriers differed from our DFT code's by a mean 0.004 eV (0.6% of their mean size), and by at most 0.03."], "outcome": "The top is a saddle that was converged on DFT's forces, with a negative curvature along its mode. DFT relaxations from its two sides gave the structures before and after it. Those could stop at 0.05 eV/Å, so either may be a shelf and no true minimum.", "top_above_the_reactants_eV": {"rev-vdW-DF2": 0.04, "r²SCAN+rVV10": 0.07, "optB88-vdW": 0.04, "RPBE": 0.09, "range": "0.05 eV, of values near zero (0.03 eV without RPBE)"}, "top_above_the_free_molecule_eV": {"rev-vdW-DF2": -1.99, "r²SCAN+rVV10": -2.22, "optB88-vdW": -2.06, "RPBE": -0.52, "range": "1.70 eV, 100% of their mean size (0.23 eV without RPBE)", "signs": "agree"}, "reaction_energy_eV": {"rev-vdW-DF2": -0.04, "r²SCAN+rVV10": 0.04, "optB88-vdW": -0.05, "RPBE": -0.27, "range": "0.31 eV, of values near zero (0.09 eV without RPBE)", "signs": "differ"}, "rates": {"about": "By transition-state theory, at kT/h over the highest in free energy of the top and the two sides, with no tunnelling, diffusion or count of equivalent paths. Where two fragments meet, a constant is per site, and is to be multiplied by both coverages. The adsorbate's atoms vibrate harmonically on a rigid slab, with imaginary modes and those under 50 cm⁻¹ raised to that, which understates the entropy of what is loosely bound.", "°C": [200, 300, 400], "forward": {"rev-vdW-DF2_zero_point_change_to_the_top_eV": -0.01, "rev-vdW-DF2_prefactor_over_the_top_at_300_°C_per_s": "4.3e+12", "log10_rate_constant_per_s": {"rev-vdW-DF2": [12.3, 12.3, 12.4], "r²SCAN+rVV10": [12.0, 12.2, 12.2], "optB88-vdW": [12.3, 12.4, 12.4], "RPBE": [11.8, 12.0, 12.1], "range": [0.5, 0.4, 0.3], "range_without_RPBE": [0.3, 0.2, 0.2]}}, "backward": {"rev-vdW-DF2_zero_point_change_to_the_top_eV": 0.0, "rev-vdW-DF2_prefactor_over_the_top_at_300_°C_per_s": "4.6e+11", "log10_rate_constant_per_s": {"rev-vdW-DF2": [10.7, 10.9, 11.0], "r²SCAN+rVV10": [11.3, 11.4, 11.4], "optB88-vdW": [10.7, 10.8, 11.0], "RPBE": [7.9, 8.6, 9.0], "range": [3.4, 2.8, 2.4], "range_without_RPBE": [0.6, 0.6, 0.4]}}, "from_the_gas": {"about": "Of an ideal gas that is trapped at every collision, and then either leaves or takes this step, on 15 sites a nm².", "collisions_per_site_and_s_at_10_Pa": [6700.0, 6100.0, 5600.0], "log10_chance_per_collision": {"rev-vdW-DF2": [0.0, 0.0, 0.0], "r²SCAN+rVV10": [0.0, 0.0, 0.0], "optB88-vdW": [0.0, 0.0, 0.0], "RPBE": [-2.2, -3.1, -3.6], "range": [2.2, 3.1, 3.6], "range_without_RPBE": [0.0, 0.0, 0.0]}}}, "in_rev-vdW-DF2": {"apart": {"Al(CH3CH(CH3)O)(C2H5)2*": "Al to 4 Al and 1 Ti; C to 1 Al; O to 1 Al", "Al(CH3CH(CH3)O)(C2H5)*": "Al to 4 Al and 1 Ti; O to 1 Al", "C2H5*": "C to 1 Al"}, "along_the_path": {"before": {"eV_against_the_top_on_the_structures_mesh": -0.02, "parting_Al1–C9_Å": 2.22, "bonded": "Al to 3 Al and 1 Ti; C to 1 Al; O to 1 Al"}, "top": {"eV_against_the_top_on_the_structures_mesh": 0.0, "parting_Al1–C9_Å": 2.52, "bonded": "Al to 4 Al and 1 Ti; C to 1 Al; O to 1 Al"}, "after": {"eV_against_the_top_on_the_structures_mesh": -0.11, "parting_Al1–C9_Å": 3.28, "bonded": "Al to 4 Al and 1 Ti; C to 1 Al; O to 1 Al"}}, "at_the_top": {"bonds_to_the_slab_Å": {"Al1–Al(s)": [2.68, 2.82, 3.05, 3.1], "Al1–Ti(s)": [2.81], "C9–Al(s)": [2.12], "O26–Al(s)": [1.89]}, "own_bonds_Å": {"Al1–C2": 2.0, "C2–C5": 1.53, "Al1–C9": 2.52, "C9–C12": 1.53, "C16–C20": 1.52, "C20–C22": 1.52, "Al1–O26": 1.89, "C20–O26": 1.46}, "bader_charge_e": -1.11, "bader_charges_e": {"Al1": 1.4, "C2": -0.62, "C5": 0.02, "C9": -0.77, "C12": 0.03, "C16": 0.01, "C20": 0.46, "C22": 0.01, "O26": -1.46}, "work_function_eV": {"clean": 4.29, "with_it": 3.85}, "d_band_centre_of_the_bonded_atoms_when_clean_eV": 1.13, "largest_move_of_a_slab_atom_Å": 0.27, "wavenumbers_cm-1": "92i 43 60 65 76 93 98 102 115 131 142 160 181 198 220 232 238 265 271 327 364 381 408 427 501 543 576 600 808 872 900 903 905 913 931 932 981 1000 1089 1122 1147 1157 1166 1199 1219 1316 1329 1350 1355 1361 1365 1380 1395 1424 1425 1429 1433 1438 1441 1449 1451 2866 2885 2897 2901 2922 2929 2932 2947 2951 2953 2959 2967 2996 3004 3005 3012 3016", "structure_Å": "Al1 0.00 0.00 1.56; C2 0.03 1.20 3.16; H3 -0.98 1.66 3.22; H4 0.12 0.55 4.05; C5 1.08 2.32 3.24; H6 0.92 3.07 2.45; H7 2.11 1.93 3.12; H8 1.05 2.85 4.20; C9 2.01 -1.27 2.39; H10 3.09 -1.50 2.23; H11 2.06 -0.34 2.98; C12 1.39 -2.41 3.20; H13 2.02 -2.71 4.05; H14 1.23 -3.32 2.58; H15 0.40 -2.14 3.61; C16 -3.38 -0.37 3.31; H17 -3.09 0.69 3.19; H18 -4.12 -0.60 2.52; H19 -3.88 -0.48 4.28; C20 -2.18 -1.30 3.22; H21 -1.46 -1.03 4.01; C22 -2.57 -2.76 3.37; H23 -1.70 -3.42 3.26; H24 -3.33 -3.04 2.62; H25 -3.01 -2.93 4.37; O26 -1.48 -1.11 1.95; Ti(s) -0.05 0.20 -1.24; Al(s) 2.02 1.61 -0.04; Al(s) -2.10 1.62 -0.04; Al(s) 2.00 -1.23 0.27; Al(s) -2.12 -1.24 0.18"}}, "notes": ["No barrier was sought between the gas and its adsorbed state."], "run_times": ["a search for a fragment's poses with the learned potential PET-MAD (110 atoms): 1,068 s on 16 vCPUs (AMD EPYC).", "a search for a step's saddles with the learned potential PET-MAD (110 atoms): 1,234 s on 16 vCPUs (AMD EPYC).", "rev-vdW-DF2 search for a saddle and its ends in our DFT code, with the learned potential PET-MAD choosing the steps (110 atoms): 661 s on 16 vCPUs (Intel Xeon).", "rev-vdW-DF2 relaxation of a slab in our DFT code (84 atoms): 24 s on 16 vCPUs (AMD EPYC).", "rev-vdW-DF2 single point on a slab in our DFT code, with a search for lower electronic states, 3 runs (84 to 110 atoms): 22 to 730 s each on 16 vCPUs (AMD EPYC).", "r²SCAN+rVV10 single point on a slab in our DFT code, with a search for lower electronic states, 2 runs (84 to 110 atoms): 122 to 404 s each on 16 vCPUs (AMD EPYC, Intel Xeon).", "optB88-vdW single point on a slab in our DFT code, with a search for lower electronic states, 2 runs (84 to 110 atoms): 37 to 90 s each on 16 vCPUs (AMD EPYC, Intel Xeon).", "RPBE single point on a slab in our DFT code, with a search for lower electronic states, 2 runs (84 to 110 atoms): 27 to 64 s each on 16 vCPUs (AMD EPYC).", "searches for saddles and their ends with a learned potential, and not DFT (110 atoms): 32 s on one shared H100.", "rev-vdW-DF2 force constants of an adsorbate by finite differences in our DFT code, 5 runs (110 atoms): 491 to 873 s each on 16 vCPUs (AMD EPYC, Intel Xeon)."]}